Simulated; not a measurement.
{"material": "amorphous B₀.₈Al₀.₂O₁.₅ on monolayer WS₂", "family": "amorphous insulators on monolayer channels", "design": {"channel": "WS2", "host": "B", "guest": "Al", "share": 0.2, "nitrogen": 0}, "what": "one periodic stack of amorphous B₀.₈Al₀.₂O₁.₅ and monolayer WS₂, with two interfaces", "formula": "Al11W12B45H8O88S24", "method": "A stack is periodic, with one perfect trigonal prismatic sheet of 12 formula units between the two faces of a film of the insulator. The film was melted and quenched alone by the learned potential PET-MAD, with every mass set to 25 u, and four hydrogens on each face, which extra anions balance (two H₂O in an oxide). Restraints kept it within 21 Å, the anions apart, and each hydrogen on an anion near its face. That potential, with D3's dispersion, laid the sheet on the film and set the stack's height. Then r²SCAN+rVV10 relaxed its atoms for up to about eight steps at Γ, and r²SCAN at one other k-point lined up the sheet and the film's middle by the potentials at their atoms. The insulator's edges are medians over 6 cells of the glass alone, which PET-MAD quenched and r²SCAN relaxed. They are from PBE0 with 1/ε∞ of exact exchange, in one snapshot of PET-MAD's zero-point and 300 K vibrations. The sheet is cut from the 2H crystal, as r²SCAN+rVV10 relaxes that. Its edges are the free sheet's in HSE06, each moved as spin–orbit coupling moves r²SCAN's. The code is our DFT code, but for the crystal, the spin–orbit shifts and the glass's ε∞, which are VASP's. VASP is version 6.6.1, in our patched build r9 for the channel, and its unpatched build for the permittivity. Stacks and cells of the glass are tested by their structures, with limits of our own, and those that fail are left out of the means. A stack fails if its film flew apart in the melt, if its film is polarised, if it holds a molecule of N₂, or if it partly crystallised. A cell of the glass fails for either of the last two reasons, and also counts as partly crystallised if neighbouring cations' bond-order vectors q₆ overlap by over 0.5 on average. One with a bond between two anions is also run in r²SCAN on 2×2×2 k-points, and fails unless it has a gap of at least 0.5 eV there. Any that fail several tests are counted under only one. The method's own check against measurements was made without these tests. A film counts as polarised if its ions' formal charges, such as −2 for O, add up to a dipole of over 15 e Å, or if its potential varies by over 1 eV with depth. That potential is r²SCAN's at the atoms, less the bulk glass's, averaged over each of six layers 3 Å deep, and without the part that the two surfaces share in the median of this design's films. In 3 of the 6 cells of the glass that count, the relaxation stopped with a force of over 0.1 eV/Å left. The largest is 0.39 eV/Å.", "check_against_measurements": {"summary": "This method failed its check, against 20 barriers for holes by photoemission on MoS₂ and WS₂ of one or more layers. A change of insulator was 1.31 eV off (root mean square), where 0.5 was allowed and predicting no change gives 1.28. The values were 1.0 eV off, and the worst, one each of TiO₂ and ZnO, 2.5 eV. Three changes of channel on silica were 0.95 eV off, against 0.57. Six conduction edges by internal photoemission were from 0.4 eV too low to 1.4 eV too high. These figures are from before hydrogen was tethered to the anions in the melt. The channel's gap, which the barrier for electrons subtracts, is unchecked, as are the density, the permittivity and the bonds.", "properties": {}}, "caveats": ["A stack has a gap if r²SCAN gives it over 0.3 eV at its one k-point. The others are averaged in, and the mean is unsound if they are the majority.", "By our own rule, a cell is partly crystallised if its cations' strongest Bragg peak is over half a perfect crystal's. Glassy ones have 0.15 to 0.4 of it, and some lie between.", "The hybrid's gaps of these glasses can miss those of real films by about 2 eV either way. Silica's is 9.9 eV against a measured 8.9 (Afanas'ev and Stesmans, 2000).", "The quick quench leaves defects in some films, such as molecules of water, or silicon with under four anions."], "caution": "Some of these results are doubtful; see the notes after them.", "this_stack": {"electron_barrier_ev": 2.74, "hole_barrier_ev": 4.487, "r2scan_gap_at_one_k_point_ev": 2.453}, "mean_of_all_stacks": {"electron_barrier_ev": 2.943, "hole_barrier_ev": 4.284, "percent_with_a_gap": 100.0}, "stacks_in_the_mean": "5 of 16", "partly_crystallised": false, "strongest_bragg_peak_of_the_cations": 0.254, "closest_pair_across_without_hydrogen": {"atoms": "S–O", "angstrom": 2.91}, "hydrogens_on_no_anion": 0, "oxygens_with_two_or_more_hydrogens": 1, "quench_ps": 15.3, "structure_from_learned_potential": {"lattice_angstrom": [[10.97, 0.0, 0.0], [-5.485, 9.5, 0.0], [0.0, 0.0, 27.568]], "sites_fractional": [["W", 0.1711, 0.6957, 0.0536], ["S", 0.8382, 0.3624, 0.9963], ["S", 0.8375, 0.3624, 0.1097], ["W", 0.3382, 0.0293, 0.0532], ["S", 0.0051, 0.6952, 0.9964], ["S", 0.0043, 0.697, 0.1094], ["W", 0.1698, 0.1948, 0.053], ["S", 0.8376, 0.8619, 0.9964], ["S", 0.8389, 0.8625, 0.1098], ["W", 0.338, 0.5297, 0.0541], ["S", 0.0042, 0.196, 0.9962], ["S", 0.0043, 0.1959, 0.1099], ["W", 0.5047, 0.8628, 0.0538], ["S", 0.1725, 0.5293, 0.9973], ["S", 0.1704, 0.5294, 0.1101], ["W", 0.5054, 0.3628, 0.0539], ["S", 0.1722, 0.0291, 0.996], ["S", 0.1714, 0.0297, 0.1092], ["W", 0.6714, 0.6958, 0.0534], ["S", 0.3379, 0.3623, 0.9978], ["S", 0.3371, 0.3617, 0.1101], ["W", 0.8379, 0.0291, 0.0532], ["S", 0.5044, 0.6963, 0.9973], ["S", 0.5052, 0.696, 0.1105], ["W", 0.6715, 0.1958, 0.0532], ["S", 0.3376, 0.8613, 0.9971], ["S", 0.3371, 0.8629, 0.1103], ["W", 0.8381, 0.5289, 0.0532], ["S", 0.5047, 0.1967, 0.9971], ["S", 0.5053, 0.1961, 0.1102], ["W", 0.0051, 0.8629, 0.0528], ["S", 0.671, 0.5288, 0.9968], ["S", 0.6724, 0.5302, 0.1099], ["W", 0.0043, 0.3621, 0.0533], ["S", 0.6705, 0.0288, 0.9966], ["S", 0.6721, 0.0303, 0.1101], ["O", 0.6819, 0.4615, 0.5114], ["O", 0.4235, 0.0245, 0.6242], ["B", 0.3178, 0.911, 0.4137], ["O", 0.1674, 0.0948, 0.3851], ["O", 0.2213, 0.8062, 0.7843], ["O", 0.1389, 0.7216, 0.8649], ["Al", 0.3161, 0.3679, 0.7671], ["O", 0.4764, 0.3607, 0.2191], ["O", 0.9585, 0.3161, 0.791], ["B", 0.1783, 0.6201, 0.8695], ["O", 0.2636, 0.7697, 0.4185], ["Al", 0.182, 0.3945, 0.3655], ["O", 0.0881, 0.4918, 0.8889], ["B", 0.7761, 0.6968, 0.2523], ["O", 0.9461, 0.5959, 0.6385], ["B", 0.2495, 0.6607, 0.5947], ["Al", 0.441, 0.613, 0.8527], ["O", 0.6619, 0.4504, 0.8615], ["B", 0.8601, 0.5349, 0.2329], ["O", 0.1094, 0.5765, 0.583], ["O", 0.8634, 0.4871, 0.5652], ["B", 0.1412, 0.9809, 0.2473], ["O", 0.2318, 0.5465, 0.3968], ["O", 0.1583, 0.0549, 0.6854], ["O", 0.5998, 0.7603, 0.8443], ["B", 0.9026, 0.7992, 0.6058], ["O", 0.3636, 0.167, 0.3317], ["O", 0.866, 0.9748, 0.4328], ["O", 0.5369, 0.9828, 0.7633], ["O", 0.4592, 0.5128, 0.9027], ["O", 0.2248, 0.6969, 0.3362], ["B", 0.5895, 0.6078, 0.4391], ["O", 0.8015, 0.8184, 0.2756], ["O", 0.7804, 0.1883, 0.3083], ["O", 0.9541, 0.883, 0.6452], ["O", 0.8347, 0.3865, 0.8458], ["B", 0.9203, 0.9192, 0.2971], ["B", 0.8017, 0.4748, 0.3222], ["O", 0.4242, 0.4657, 0.8159], ["B", 0.3702, 0.9002, 0.6435], ["O", 0.715, 0.4732, 0.6759], ["B", 0.7933, 0.834, 0.4283], ["B", 0.1849, 0.6096, 0.2984], ["B", 0.6145, 0.7354, 0.7316], ["B", 0.6542, 0.0653, 0.7915], ["O", 0.4592, 0.5298, 0.4588], ["O", 0.9575, 0.8195, 0.5619], ["Al", 0.4873, 0.4001, 0.8627], ["B", 0.614, 0.4636, 0.227], ["O", 0.0083, 0.1778, 0.5084], ["O", 0.0715, 0.4097, 0.4813], ["O", 0.4307, 0.3335, 0.5052], ["O", 0.6402, 0.55, 0.4055], ["O", 0.5371, 0.7729, 0.6991], ["O", 0.1328, 0.0783, 0.6006], ["B", 0.9331, 0.3738, 0.4835], ["O", 0.0161, 0.238, 0.3746], ["O", 0.5195, 0.8479, 0.5448], ["B", 0.6791, 0.2173, 0.3189], ["B", 0.4282, 0.0837, 0.3406], ["O", 0.5889, 0.0823, 0.5373], ["B", 0.4596, 0.0087, 0.7308], ["O", 0.0449, 0.2351, 0.2729], ["O", 0.1636, 0.6472, 0.2539], ["O", 0.879, 0.4917, 0.2817], ["B", 0.8108, 0.4734, 0.5191], ["B", 0.5522, 0.3606, 0.5298], ["O", 0.4259, 0.1061, 0.7295], ["B", 0.2699, 0.2, 0.3603], ["O", 0.3083, 0.6489, 0.8559], ["O", 0.0998, 0.4261, 0.2193], ["O", 0.3993, 0.3428, 0.7147], ["O", 0.6929, 0.8367, 0.7649], ["O", 0.1473, 0.1886, 0.8755], ["O", 0.4144, 0.0129, 0.8977], ["B", 0.0835, 0.4266, 0.7751], ["O", 0.6053, 0.707, 0.5754], ["B", 0.9786, 0.5567, 0.5947], ["B", 0.3778, 0.4005, 0.479], ["O", 0.5217, 0.5191, 0.6317], ["O", 0.9659, 0.5355, 0.2006], ["Al", 0.2996, 0.1532, 0.7209], ["B", 0.2493, 0.9976, 0.4877], ["O", 0.1853, 0.405, 0.7591], ["B", 0.866, 0.1396, 0.5082], ["O", 0.2337, 0.3302, 0.4734], ["B", 0.8083, 0.5647, 0.6458], ["B", 0.1011, 0.3705, 0.2629], ["B", 0.6643, 0.8612, 0.811], ["O", 0.8483, 0.7723, 0.3974], ["O", 0.3523, 0.6338, 0.5787], ["O", 0.1233, 0.9896, 0.4835], ["O", 0.2833, 0.7696, 0.6267], ["O", 0.0953, 0.5585, 0.7763], ["O", 0.639, 0.59, 0.2478], ["O", 0.5364, 0.2814, 0.5685], ["B", 0.8386, 0.305, 0.8089], ["B", 0.6265, 0.9848, 0.5359], ["O", 0.882, 0.6799, 0.2349], ["B", 0.6221, 0.6236, 0.6075], ["B", 0.4924, 0.7276, 0.5665], ["O", 0.2689, 0.1089, 0.2503], ["B", 0.4252, 0.7795, 0.7138], ["O", 0.3244, 0.6877, 0.7435], ["O", 0.3744, 0.974, 0.3702], ["O", 0.5408, 0.1127, 0.3131], ["O", 0.4062, 0.8949, 0.6948], ["B", 0.2406, 0.6685, 0.3847], ["O", 0.3998, 0.2113, 0.8667], ["Al", 0.218, 0.114, 0.8389], ["O", 0.2894, 0.0091, 0.5369], ["B", 0.1068, 0.3073, 0.489], ["O", 0.6081, 0.6128, 0.7287], ["O", 0.2966, 0.3322, 0.3541], ["B", 0.0855, 0.0115, 0.6435], ["O", 0.7645, 0.0161, 0.5273], ["O", 0.8228, 0.5915, 0.3475], ["O", 0.6211, 0.2231, 0.8837], ["O", 0.7719, 0.6602, 0.6168], ["B", 0.7046, 0.356, 0.8639], ["O", 0.1592, 0.4669, 0.3042], ["O", 0.7179, 0.4375, 0.2158], ["Al", 0.9194, 0.1678, 0.319], ["O", 0.9033, 0.0012, 0.3325], ["B", 0.4781, 0.1482, 0.8833], ["Al", 0.1044, 0.9855, 0.5472], ["O", 0.1158, 0.8983, 0.2088], ["O", 0.2487, 0.1844, 0.78], ["O", 0.8903, 0.4716, 0.4809], ["B", 0.0763, 0.5399, 0.2224], ["O", 0.7029, 0.3434, 0.338], ["O", 0.7119, 0.2066, 0.7891], ["O", 0.0558, 0.9562, 0.2866], ["B", 0.2129, 0.6844, 0.7681], ["O", 0.6648, 0.7491, 0.4497], ["B", 0.1751, 0.8224, 0.8298], ["O", 0.8325, 0.2357, 0.4897], ["O", 0.3326, 0.9941, 0.452], ["Al", 0.9991, 0.0671, 0.3919], ["O", 0.7031, 0.0007, 0.8211], ["Al", 0.4593, 0.1002, 0.5661], ["Al", 0.5573, 0.4747, 0.6881], ["O", 0.1724, 0.9407, 0.8404], ["B", 0.7687, 0.6331, 0.3841], ["H", 0.3342, 0.1392, 0.2234], ["H", 0.0274, 0.8076, 0.2139], ["H", 0.4126, 0.3913, 0.2297], ["H", 0.3321, 0.1562, 0.2938], ["H", 0.3128, 0.9623, 0.8955], ["H", 0.9908, 0.4687, 0.8862], ["H", 0.4019, 0.4794, 0.9317], ["H", 0.0744, 0.208, 0.8662]]}, "structure_after_r2scan": {"lattice_angstrom": [[10.97, 0.0, 0.0], [-5.485, 9.5, 0.0], [0.0, 0.0, 27.568]], "sites_fractional": [["W", 0.1456, 0.7085, 0.0587], ["S", 0.813, 0.3754, 0.0008], ["S", 0.8112, 0.3735, 0.1147], ["W", 0.3122, 0.0417, 0.0581], ["S", 0.9795, 0.7082, 0.0013], ["S", 0.9781, 0.7077, 0.1153], ["W", 0.145, 0.208, 0.058], ["S", 0.8129, 0.875, 0.0011], ["S", 0.8126, 0.8753, 0.1151], ["W", 0.3128, 0.5422, 0.0583], ["S", 0.9789, 0.2085, 0.001], ["S", 0.9785, 0.2079, 0.1151], ["W", 0.4791, 0.8753, 0.058], ["S", 0.1461, 0.5425, 0.0018], ["S", 0.1464, 0.5415, 0.1151], ["W", 0.4793, 0.3752, 0.0585], ["S", 0.1455, 0.0414, 0.0011], ["S", 0.1458, 0.0422, 0.1151], ["W", 0.6462, 0.7087, 0.0581], ["S", 0.3122, 0.375, 0.0016], ["S", 0.3118, 0.3747, 0.1151], ["W", 0.8123, 0.0418, 0.0579], ["S", 0.4792, 0.7084, 0.0011], ["S", 0.4798, 0.709, 0.1151], ["W", 0.6457, 0.2082, 0.0576], ["S", 0.3111, 0.8739, 0.0016], ["S", 0.3132, 0.8757, 0.1152], ["W", 0.8127, 0.5413, 0.0582], ["S", 0.4786, 0.209, 0.0011], ["S", 0.4796, 0.2083, 0.1151], ["W", 0.9792, 0.8748, 0.0582], ["S", 0.646, 0.5414, 0.0014], ["S", 0.6464, 0.5425, 0.115], ["W", 0.9788, 0.3747, 0.0582], ["S", 0.6455, 0.0413, 0.0008], ["S", 0.6458, 0.042, 0.1148], ["O", 0.6628, 0.4543, 0.5157], ["O", 0.3939, 0.9981, 0.6156], ["B", 0.327, 0.9091, 0.41], ["O", 0.2136, 0.1005, 0.3865], ["O", 0.2376, 0.8109, 0.7798], ["O", 0.1468, 0.724, 0.8594], ["Al", 0.3311, 0.3723, 0.7636], ["O", 0.4781, 0.3918, 0.2197], ["O", 0.9733, 0.3234, 0.7901], ["B", 0.1869, 0.6229, 0.8641], ["O", 0.2812, 0.7698, 0.4166], ["Al", 0.1963, 0.3819, 0.3735], ["O", 0.1012, 0.4977, 0.886], ["B", 0.801, 0.6926, 0.2623], ["O", 0.9551, 0.6211, 0.6252], ["B", 0.246, 0.6496, 0.5882], ["Al", 0.4482, 0.6153, 0.8482], ["O", 0.6655, 0.4432, 0.8631], ["B", 0.8518, 0.5071, 0.2391], ["O", 0.1074, 0.5724, 0.5748], ["O", 0.8613, 0.476, 0.5588], ["B", 0.161, 0.9609, 0.2524], ["O", 0.2382, 0.5383, 0.4014], ["O", 0.1717, 0.0756, 0.6754], ["O", 0.6033, 0.7657, 0.8382], ["B", 0.907, 0.8254, 0.5957], ["O", 0.3931, 0.1775, 0.3277], ["O", 0.8815, 0.9478, 0.4396], ["O", 0.5498, 0.9962, 0.7544], ["O", 0.4612, 0.5155, 0.8986], ["O", 0.2291, 0.6794, 0.3373], ["B", 0.5928, 0.5864, 0.4366], ["O", 0.8398, 0.8161, 0.2868], ["O", 0.7884, 0.1359, 0.3297], ["O", 0.9657, 0.9023, 0.6362], ["O", 0.8384, 0.3796, 0.8454], ["B", 0.961, 0.9084, 0.3097], ["B", 0.8126, 0.4432, 0.3311], ["O", 0.4373, 0.4672, 0.813], ["B", 0.3603, 0.8816, 0.6384], ["O", 0.7274, 0.4935, 0.6645], ["B", 0.8066, 0.8084, 0.4333], ["B", 0.179, 0.581, 0.3025], ["B", 0.6326, 0.7482, 0.7272], ["B", 0.6631, 0.0761, 0.7848], ["O", 0.4563, 0.5074, 0.4516], ["O", 0.9518, 0.8549, 0.5502], ["Al", 0.4922, 0.3993, 0.8618], ["B", 0.6185, 0.4766, 0.2309], ["O", 0.9993, 0.1671, 0.5063], ["O", 0.0418, 0.3964, 0.4821], ["O", 0.4143, 0.366, 0.5224], ["O", 0.6466, 0.5282, 0.4049], ["O", 0.554, 0.7835, 0.6943], ["O", 0.131, 0.1081, 0.5924], ["B", 0.9002, 0.3431, 0.4755], ["O", 0.0447, 0.2185, 0.3909], ["O", 0.5037, 0.8511, 0.5402], ["B", 0.7064, 0.1924, 0.334], ["B", 0.4505, 0.0922, 0.3396], ["O", 0.582, 0.0874, 0.5332], ["B", 0.4697, 0.0156, 0.7215], ["O", 0.0476, 0.2042, 0.2871], ["O", 0.1517, 0.6096, 0.2576], ["O", 0.8559, 0.4414, 0.2854], ["B", 0.7865, 0.4507, 0.5164], ["B", 0.534, 0.3649, 0.5377], ["O", 0.4368, 0.1129, 0.7163], ["B", 0.3024, 0.2053, 0.3581], ["O", 0.3137, 0.6491, 0.8472], ["O", 0.0734, 0.3784, 0.2294], ["O", 0.415, 0.3565, 0.709], ["O", 0.7076, 0.8498, 0.7607], ["O", 0.1577, 0.1985, 0.8644], ["O", 0.4081, 0.0101, 0.898], ["B", 0.0976, 0.4306, 0.7723], ["O", 0.6041, 0.7174, 0.5661], ["B", 0.9789, 0.5587, 0.5857], ["B", 0.3702, 0.4105, 0.4839], ["O", 0.5317, 0.5402, 0.6264], ["O", 0.9511, 0.498, 0.2061], ["Al", 0.3136, 0.1657, 0.7119], ["B", 0.2501, 0.0134, 0.4799], ["O", 0.1984, 0.4068, 0.7564], ["B", 0.853, 0.1188, 0.5003], ["O", 0.2259, 0.3452, 0.477], ["B", 0.8181, 0.5888, 0.6349], ["B", 0.0885, 0.3347, 0.2737], ["B", 0.6694, 0.8696, 0.8062], ["O", 0.8671, 0.7413, 0.4078], ["O", 0.3476, 0.6269, 0.5682], ["O", 0.1323, 0.0279, 0.4719], ["O", 0.2833, 0.7454, 0.6255], ["O", 0.1104, 0.5633, 0.771], ["O", 0.6596, 0.6039, 0.2543], ["O", 0.5179, 0.2717, 0.5718], ["B", 0.8504, 0.3095, 0.8065], ["B", 0.6152, 0.986, 0.5318], ["O", 0.8975, 0.6584, 0.2473], ["B", 0.6272, 0.6417, 0.5998], ["B", 0.4858, 0.7288, 0.5581], ["O", 0.2886, 0.096, 0.2486], ["B", 0.4394, 0.7849, 0.709], ["O", 0.3433, 0.6941, 0.74], ["O", 0.3881, 0.9774, 0.3684], ["O", 0.5704, 0.1202, 0.3166], ["O", 0.4132, 0.8937, 0.6882], ["B", 0.2505, 0.6594, 0.3858], ["O", 0.4029, 0.2094, 0.8626], ["Al", 0.2262, 0.1158, 0.8315], ["O", 0.2772, 0.029, 0.5295], ["B", 0.0924, 0.3058, 0.4891], ["O", 0.6283, 0.6262, 0.7237], ["O", 0.3165, 0.3343, 0.354], ["B", 0.0942, 0.0349, 0.6346], ["O", 0.7513, 0.0081, 0.5251], ["O", 0.8389, 0.5671, 0.353], ["O", 0.6192, 0.2101, 0.8783], ["O", 0.7793, 0.6842, 0.6075], ["B", 0.706, 0.3468, 0.8623], ["O", 0.1496, 0.4398, 0.3125], ["O", 0.7097, 0.4331, 0.2197], ["Al", 0.9393, 0.1341, 0.3379], ["O", 0.949, 0.98, 0.3487], ["B", 0.4762, 0.1422, 0.8804], ["Al", 0.0956, 0.0239, 0.537], ["O", 0.1284, 0.8756, 0.2147], ["O", 0.2669, 0.1876, 0.7725], ["O", 0.8378, 0.4248, 0.4749], ["B", 0.058, 0.4971, 0.2288], ["O", 0.7489, 0.3203, 0.3571], ["O", 0.7276, 0.2179, 0.7821], ["O", 0.0948, 0.9443, 0.2951], ["B", 0.2301, 0.6889, 0.7645], ["O", 0.6693, 0.7256, 0.4496], ["B", 0.1856, 0.8258, 0.8244], ["O", 0.8163, 0.1999, 0.4729], ["O", 0.3255, 0.9836, 0.4497], ["Al", 0.0486, 0.0525, 0.4114], ["O", 0.7026, 0.0076, 0.8163], ["Al", 0.4434, 0.0935, 0.5618], ["Al", 0.5702, 0.4908, 0.6818], ["O", 0.1786, 0.9422, 0.8338], ["B", 0.7835, 0.608, 0.3892], ["H", 0.3451, 0.1298, 0.2195], ["H", 0.0431, 0.7836, 0.2222], ["H", 0.4236, 0.4344, 0.2293], ["H", 0.3438, 0.1483, 0.2818], ["H", 0.3066, 0.9629, 0.8965], ["H", 0.0053, 0.4779, 0.8886], ["H", 0.4589, 0.5269, 0.9331], ["H", 0.0797, 0.2117, 0.8574]]}, "definitions": "The barrier for holes is the channel's valence edge less the insulator's, and that for electrons is the insulator's conduction edge less the channel's. By our own rule, the glass's valence edge passes over one filled level for every 20 anions, which in oxides usually puts it 0.2 to 0.7 eV under the highest, and with nitrogen can put it further. Its conduction edge passes over up to as many empty levels that are spread over fewer than ten atoms.", "notes_on_the_results": {"caveats": ["The barriers rest on the dipoles of the film's faces, which the potential and the assumed amount of hydrogen set, and the standard errors leave that out. The potential feels no long-range field, and nothing keeps a film unpolarised. So a stack's barriers are for the film's middle, between faces whose own can differ by up to 1 eV in the stacks that count. An insulator that is grown on a sheet may meet it quite differently, and its screening of the sheet's gap isn't included."]}, "run_times": ["r²SCAN and HSE06 on the channel in our DFT code, 2 runs (3 to 12 atoms): 22 to 28 s each on 16 vCPUs (AMD EPYC, Intel Xeon).", "melt, quench and vibrations of the glass with PET-MAD, 6 runs (125 atoms): 2,141 to 2,921 s each on 4 vCPUs (AMD EPYC).", "r²SCAN relaxation of the glass in our DFT code, 6 runs (125 atoms): 354 to 1,582 s each on 16 vCPUs (AMD EPYC, Intel Xeon).", "levels of the glass in our DFT code, once with HSE06 and twice with dielectric-dependent PBE0, 6 runs (125 atoms): 179 to 398 s each on 16 vCPUs (AMD EPYC, Intel Xeon).", "melt and quench of the film with PET-MAD, 16 runs (152 atoms): 2,791 to 3,656 s each on 4 vCPUs (AMD EPYC).", "relaxation of the sheet on the film with PET-MAD and D3, 16 runs (188 atoms): 478 to 703 s each on 4 vCPUs (AMD EPYC).", "r²SCAN+rVV10 relaxation of the stack in our DFT code, 16 runs (188 atoms): 52 to 246 s each on 16 vCPUs (AMD EPYC, Intel Xeon)."]}